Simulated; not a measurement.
{"material": "amorphous SiO₂/largely crystalline HfO₂ with an oxide layer of 50% Ba and 50% Li", "family": "dipole layers between amorphous silica and largely crystalline hafnia", "design": {"dopant": "Li", "codopant": "Ba", "share": 50}, "added_cations_1e14_per_cm2": {"Ba": 3.63, "Li": 3.63}, "method": "Learned potentials made this structure. NEP89 quenched the two films, and PET-MAD relaxed them, and then, with every mass set to 25 u, melted the middle of the stack at 5000 K, held it at 3200 K for 4.5 ps, cooled it to 1400 K in 9 ps and then to 100 K, and relaxed it. r²SCAN at 500 eV (PAW, Γ point, dipole correction) then relaxed it for up to 12 steps, towards 0.12 eV/Å. Atoms tagged 0 stayed where the potentials put them, and those tagged 2 moved as one body. The undoped stacks' and crystalline oxides' values were calculated beforehand in the DFT code, with the same PAW files. A threshold shift is the vacuum step of a blank, which is the same stack with a layer of HfO₂, less this stack's.", "check_against_measurements": "This method missed its check: for six elements, differences between mean shifts were 0.32 V off, where 0.25 was allowed and predicting no change gives 0.44. That supports a large change's direction, and not its size. The other quantities are unchecked. No measured shift was compared for Ba. No measured shift was compared for Li.", "limits": "There is no silicon channel, gate metal or fixed charge, and the layer was put at the interface by hand. The potentials have no explicit long-range electrostatics. PET-MAD's energies favour large dipoles more than r²SCAN's do, so it probably exaggerates differences between layers. The slab's free faces can set its gap. The melt's height is fixed by an assumed volume for each oxide, which the added thickness mostly repeats.", "note": "This is one small glass. Its step scatters from glass to glass by 0.6 to 1.2 V, depending on the layer, so only the mean of many is a prediction. A state's shares are as the DFT code divides it among the atoms, and another division would give other shares.", "zero_of_the_shifts": "The blank only adds HfO₂ to HfO₂, which should shift nothing, yet its vacuum step lies 0.26 ± 0.05 V from that of the stack with no layer, for an unknown cause. So the zero of these shifts is unsure by about that much, and those from the blank were mostly more negative than the measured ones.", "threshold_shift_of_all_cells_V": {"mean": -1.158, "standard_error": 0.077, "cells": 126, "mean_from_the_stack_with_no_layer": -0.893}, "r2SCAN": {"vacuum_step_hafnia_less_silica_eV": -0.087, "slab_gap_eV": 4.3, "highest_filled_state_shares": {"O": 0.93, "Si": 0.0, "Hf": 0.04, "Li": 0.0, "Ba": 0.03}, "lowest_empty_state_shares": {"O": 0.68, "Si": 0.27, "Hf": 0.01, "Li": 0.03, "Ba": 0.01}, "threshold_shift_V": -1.59, "largest_force_left_eV_per_angstrom": 1.176, "dopants": {"Ba": {"effective_coordination_number": 5.7, "oxygen_bond_angstrom": 2.719, "share_of_its_oxygens_on_Si": 0.56, "share_of_its_oxygens_on_Hf": 0.56}, "Li": {"effective_coordination_number": 3.14, "oxygen_bond_angstrom": 1.953, "share_of_its_oxygens_on_Si": 0.58, "share_of_its_oxygens_on_Hf": 0.5}}, "Si_O_Si_bridges": 43, "oxygens_on_one_Si": 10, "O_O_bonds": 0}, "structure_from_the_learned_potentials": {"cell_angstrom": [10.5, 10.5, 29.0], "elements": "O O O O Si O O Si Si Si O O Si O O O O Si Si O O O O O Si Si O Si O O O O O Si Si Si O Si Si Si Si O O O O O O Si O O O O O O O O O O Si Si Si O O Si O O Si O O O Si O O O Hf O O Hf O O O Hf O O Hf O Hf Hf O O O O Hf Hf Hf O O O Hf Hf O O O O O O O Hf Hf Hf Hf O O Hf Hf O O O O Hf O O Hf Hf O Hf O Hf O O O Hf O O O O O O Hf O O O O O Li O O O Ba Ba Li O Ba O Ba O Li Li", "tags": "01001011111001110110111010011010100000000111001001101010000100000110111021211212122221222112111221122222221111111222111112112112121212122222121111111111111111", "positions_angstrom": [[6.782, 2.084, 7.648], [9.671, 7.796, 10.879], [2.41, 1.189, 8.445], [6.141, 0.869, 5.408], [9.263, 5.509, 14.535], [6.708, 7.78, 6.676], [10.022, 6.367, 13.308], [10.455, 1.913, 11.184], [10.119, 4.877, 9.916], [6.427, 8.334, 12.203], [3.395, 5.747, 12.375], [4.824, 8.987, 5.529], [7.979, 6.825, 7.094], [5.407, 1.63, 12.487], [4.839, 6.008, 10.127], [9.267, 6.44, 15.903], [10.348, 5.186, 8.33], [2.466, 0.474, 9.904], [8.43, 7.141, 10.051], [9.706, 1.882, 8.05], [1.447, 1.289, 10.831], [7.024, 8.339, 13.714], [8.621, 5.509, 10.169], [5.014, 4.557, 7.845], [5.344, 0.639, 11.271], [10.426, 5.354, 6.714], [1.465, 5.712, 6.262], [4.056, 6.911, 13.411], [2.104, 9.392, 9.533], [2.702, 5.34, 8.54], [0.609, 5.668, 10.975], [10.083, 3.88, 6.158], [10.272, 3.337, 10.352], [9.359, 0.531, 8.884], [7.016, 2.098, 6.035], [4.957, 0.007, 6.136], [5.346, 5.989, 5.586], [6.513, 0.741, 8.505], [1.21, 9.049, 8.168], [5.143, 7.518, 6.196], [9.977, 2.309, 6.504], [7.152, 7.57, 10.954], [10.326, 2.097, 12.735], [2.568, 4.853, 16.308], [9.336, 6.486, 6.219], [7.905, 10.429, 8.523], [3.832, 0.256, 10.753], [2.366, 6.455, 7.413], [0.948, 1.643, 6.169], [6.19, 9.829, 11.645], [6.091, 1.298, 9.965], [7.331, 5.355, 7.284], [9.41, 6.839, 19.868], [8.602, 1.874, 5.695], [3.868, 3.857, 10.403], [1.222, 7.476, 7.958], [6.362, 3.542, 5.635], [3.753, 7.246, 7.059], [2.174, 0.802, 6.849], [6.324, 5.397, 14.944], [5.979, 4.816, 6.564], [10.334, 9.829, 8.443], [5.356, 10.391, 7.734], [4.13, 4.898, 9.161], [1.809, 9.721, 6.821], [1.381, 7.929, 12.313], [4.568, 5.01, 11.448], [3.577, 0.885, 6.028], [9.4, 0.895, 10.449], [4.884, 7.78, 12.289], [0.191, 6.996, 11.894], [8.545, 7.534, 8.414], [7.682, 5.657, 21.766], [2.092, 4.27, 19.274], [2.43, 6.776, 22.062], [2.485, 6.999, 19.953], [2.266, 10.252, 16.196], [9.432, 1.525, 22.064], [6.319, 10.01, 16.312], [7.68, 8.184, 21.574], [9.151, 9.498, 15.628], [4.18, 4.193, 23.162], [4.172, 2.936, 21.579], [5.93, 8.149, 23.525], [2.43, 1.528, 22.064], [5.88, 7.28, 19.835], [5.932, 6.775, 22.057], [4.18, 9.442, 23.16], [2.433, 5.342, 23.592], [0.959, 1.81, 17.668], [3.575, 2.698, 14.558], [0.677, 8.183, 21.576], [7.969, 8.589, 19.552], [2.546, 0.565, 17.938], [4.075, 3.528, 16.232], [5.934, 5.341, 23.586], [0.678, 2.934, 21.581], [6.825, 10.037, 19.226], [5.992, 0.796, 18.007], [5.931, 1.526, 22.062], [9.431, 2.898, 23.534], [2.428, 8.15, 23.532], [5.93, 0.09, 23.589], [2.432, 0.092, 23.59], [4.18, 0.411, 21.77], [7.68, 2.933, 21.578], [9.785, 4.073, 18.448], [9.279, 5.915, 17.967], [7.825, 3.006, 19.315], [0.733, 2.803, 19.383], [4.002, 8.448, 19.481], [4.362, 10.165, 18.601], [7.58, 2.033, 17.602], [0.68, 9.438, 23.161], [7.681, 9.438, 23.159], [9.431, 0.088, 23.59], [6.057, 2.05, 19.747], [2.106, 9.361, 19.029], [4.569, 4.708, 18.095], [7.535, 8.535, 15.742], [0.728, 6.775, 17.905], [7.681, 0.408, 21.772], [2.629, 5.707, 18.108], [5.921, 6.198, 18.087], [9.43, 8.147, 23.528], [0.653, 8.121, 19.494], [6.457, 6.509, 16.132], [7.682, 4.192, 23.159], [7.694, 5.354, 14.102], [9.43, 5.341, 23.588], [9.99, 4.137, 14.839], [0.681, 4.19, 23.165], [2.36, 1.62, 19.903], [5.93, 2.901, 23.53], [7.793, 7.592, 17.817], [0.681, 0.407, 21.771], [0.683, 5.656, 21.772], [2.429, 2.9, 23.536], [9.433, 6.774, 22.059], [4.172, 8.185, 21.576], [9.41, 1.927, 19.966], [4.18, 5.659, 21.771], [9.713, 9.422, 19.251], [7.43, 4.968, 18.634], [5.154, 3.106, 13.536], [4.084, 7.259, 17.881], [5.93, 3.939, 15.52], [4.998, 5.907, 14.225], [1.579, 3.872, 13.405], [4.226, 10.481, 14.617], [6.556, 2.93, 11.461], [3.288, 7.897, 14.353], [9.559, 1.667, 15.86], [5.761, 4.365, 12.215], [0.935, 8.213, 15.233], [4.189, 1.822, 17.292], [2.748, 8.258, 11.132], [3.886, 3.116, 19.719]]}, "structure_after_r2SCAN": {"cell_angstrom": [10.5, 10.5, 29.0], "elements": "O O O O Si O O Si Si Si O O Si O O O O Si Si O O O O O Si Si O Si O O O O O Si Si Si O Si Si Si Si O O O O O O Si O O O O O O O O O O Si Si Si O O Si O O Si O O O Si O O O Hf O O Hf O O O Hf O O Hf O Hf Hf O O O O Hf Hf Hf O O O Hf Hf O O O O O O O Hf Hf Hf Hf O O Hf Hf O O O O Hf O O Hf Hf O Hf O Hf O O O Hf O O O O O O Hf O O O O O Li O O O Ba Ba Li O Ba O Ba O Li Li", "tags": "01001011111001110110111010011010100000000111001001101010000100000110111021211212122221222112111221122222221111111222111112112112121212122222121111111111111111", "positions_angstrom": [[6.782, 2.084, 7.648], [9.84, 7.813, 10.768], [2.41, 1.189, 8.445], [6.141, 0.869, 5.408], [9.64, 5.618, 14.295], [6.708, 7.78, 6.676], [10.432, 6.461, 13.106], [10.478, 1.884, 11.199], [10.226, 4.868, 9.914], [6.423, 8.474, 11.912], [3.595, 5.743, 12.374], [4.824, 8.987, 5.529], [7.979, 6.825, 7.094], [5.561, 1.443, 12.478], [4.939, 5.952, 10.102], [9.637, 6.621, 15.589], [10.348, 5.186, 8.33], [2.475, 0.462, 9.886], [8.548, 7.132, 10.041], [9.706, 1.882, 8.05], [1.449, 1.232, 10.832], [6.994, 8.703, 13.398], [8.753, 5.51, 10.231], [5.014, 4.557, 7.845], [5.391, 0.646, 11.147], [10.426, 5.354, 6.714], [1.465, 5.712, 6.262], [4.264, 7.077, 13.155], [2.152, 9.392, 9.482], [2.702, 5.34, 8.54], [0.836, 5.697, 10.793], [10.083, 3.88, 6.158], [10.377, 3.343, 10.409], [9.359, 0.531, 8.884], [7.016, 2.098, 6.035], [4.957, 0.007, 6.136], [5.346, 5.989, 5.586], [6.513, 0.741, 8.505], [1.21, 9.049, 8.168], [5.143, 7.518, 6.196], [9.977, 2.309, 6.504], [7.248, 7.534, 10.899], [10.383, 2.013, 12.754], [2.896, 5.369, 15.889], [9.336, 6.486, 6.219], [7.905, 10.429, 8.523], [3.854, 0.282, 10.702], [2.366, 6.455, 7.413], [0.948, 1.643, 6.169], [6.298, 9.845, 11.101], [6.046, 1.457, 9.887], [7.331, 5.355, 7.284], [9.798, 7.472, 19.416], [8.602, 1.874, 5.695], [3.839, 3.865, 10.401], [1.222, 7.476, 7.958], [6.362, 3.542, 5.635], [3.753, 7.246, 7.059], [2.174, 0.802, 6.849], [6.707, 5.658, 14.542], [5.979, 4.816, 6.564], [10.334, 9.829, 8.443], [5.356, 10.391, 7.734], [4.13, 4.898, 9.161], [1.809, 9.721, 6.821], [1.725, 7.989, 12.013], [4.695, 4.937, 11.415], [3.577, 0.885, 6.028], [9.382, 0.932, 10.441], [4.789, 8.092, 11.928], [0.504, 7.064, 11.673], [8.545, 7.534, 8.414], [8.131, 6.234, 21.267], [2.478, 4.891, 18.848], [2.879, 7.353, 21.564], [2.944, 7.608, 19.43], [2.232, 10.69, 15.895], [9.881, 2.101, 21.565], [6.844, 10.457, 16.014], [8.129, 8.76, 21.075], [9.463, 9.634, 15.047], [4.629, 4.769, 22.664], [4.621, 3.513, 21.081], [6.38, 8.726, 23.027], [2.879, 2.104, 21.565], [6.326, 7.672, 19.392], [6.381, 7.352, 21.559], [4.629, 10.018, 22.662], [2.882, 5.919, 23.094], [1.437, 2.493, 17.177], [3.771, 2.877, 14.372], [1.126, 8.759, 21.078], [8.293, 9.132, 19.042], [2.858, 1.091, 17.539], [4.277, 3.925, 15.914], [6.383, 5.917, 23.087], [1.128, 3.51, 21.082], [6.59, 10.215, 19.053], [6.318, 1.231, 17.692], [6.381, 2.102, 21.564], [9.88, 3.474, 23.035], [2.877, 8.726, 23.033], [6.38, 0.666, 23.09], [2.881, 0.668, 23.091], [4.629, 0.987, 21.271], [8.129, 3.51, 21.079], [10.164, 4.604, 18.141], [9.664, 6.407, 17.622], [8.288, 3.454, 18.853], [1.174, 3.395, 18.925], [4.543, 9.048, 18.947], [4.605, 10.528, 17.626], [7.973, 2.34, 17.236], [1.13, 10.015, 22.662], [8.13, 10.014, 22.66], [9.881, 0.664, 23.092], [6.518, 2.465, 19.345], [2.585, 10.01, 18.808], [4.9, 5.168, 17.694], [7.78, 8.876, 15.335], [1.115, 7.362, 17.468], [8.13, 0.985, 21.273], [3.017, 6.306, 17.668], [6.295, 6.588, 17.676], [9.879, 8.723, 23.03], [1.076, 8.767, 19.009], [6.812, 6.803, 15.699], [8.132, 4.768, 22.66], [8.105, 5.467, 13.786], [9.879, 5.917, 23.089], [10.33, 4.242, 14.62], [1.13, 4.766, 22.666], [2.789, 2.192, 19.416], [6.379, 3.477, 23.032], [8.118, 8.044, 17.358], [1.13, 0.983, 21.272], [1.132, 6.232, 21.273], [2.879, 3.477, 23.037], [9.882, 7.351, 21.56], [4.621, 8.762, 21.077], [9.881, 2.394, 19.471], [4.629, 6.236, 21.272], [10.02, 9.956, 18.571], [7.824, 5.389, 18.188], [5.407, 3.031, 13.437], [4.558, 7.762, 17.41], [6.085, 4.285, 15.121], [5.706, 6.356, 13.499], [1.787, 3.868, 13.127], [4.5, 10.493, 14.626], [6.782, 2.804, 11.322], [3.641, 7.943, 14.314], [9.998, 1.697, 15.514], [5.898, 4.18, 12.049], [1.19, 8.43, 14.845], [4.593, 2.331, 17.088], [3.152, 8.452, 10.959], [4.272, 3.727, 19.214]]}, "run_times": ["melt and quench of 2 cells with the learned potential PET-MAD, 64 runs (158 atoms): 1,966 to 4,964 s each on 4 vCPUs (AMD EPYC, Intel Xeon).", "r²SCAN relaxation, 126 runs (158 atoms): 101 to 1,729 s each on 16 vCPUs (AMD EPYC, Intel Xeon).", "HSE06 single point, 4 runs (158 atoms): 410 to 620 s each on 16 vCPUs (AMD EPYC)."]}